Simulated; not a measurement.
{"formula": "V2AlC", "space_group": "P6_3/mmc", "property": "core-level shift in X-ray photoemission", "of": {"line": "Al 2p", "reference": "aluminium, in space group 225"}, "method": {"name": "r²SCAN without spin–orbit coupling, with a core electron lifted to the Fermi level on one atom in a supercell of 72 atoms, and the valence electrons relaxed (ΔSCF). Our own script subtracts the reference crystal's result", "program": "VASP 6.6.1", "known_error": "In our tests on 43 lines of metals it missed the measured shifts by 0.3 eV on average, and Pd's and Pt's in intermetallics were about 0.6 too high."}, "notes": ["A positive shift is a higher binding energy than the reference's. The initial-state part is from the level's depth in the ground state, and the screening part is positive where the hole is screened less well than in the reference. Satellites, vibrations and surfaces are left out.", "The level's depth is from the crystal's own cell, and the screening part from two runs of the supercell with the same settings, with the hole and without. There the hole's atom is a species of its own, and the others may have softer PAW files.", "The reference was calculated at its measured structure."], "structure": {"cell": {"a": 2.885, "c": 13.116}, "sites": [["V", "4f", "1/3", "2/3", 0.5856], ["Al", "2c", "1/3", "2/3", 0.25], ["C", "2a", 0, 0, 0]], "relaxed_in": "r²SCAN", "starting_structure": "a calculated one from the Materials Project"}, "values": {"binding_energy_from_the_fermi_level_eV": 72.1, "binding_energy_shift_eV": -0.6, "initial_state_part_eV": -0.87, "screening_part_eV": 0.27, "counted_from": "the Fermi level", "reference_counted_from": "the Fermi level"}, "ground_state": {"method": "r²SCAN", "program": "our DFT code", "energy_above_hull_meV_per_atom": 0, "magnetic_order": "none"}, "run_times": {"this_property": ["VASP, r²SCAN ground state with its core levels, 2 runs: 12 s (1 atom, 23×23×23 k-mesh) and 77 s (8 atoms, 1,156 k-points) on 16 vCPUs (AMD EPYC).", "VASP, r²SCAN ΔSCF core-level binding energy from a ground state and a core-hole run, 2 runs: 77 s (27 atoms, 4×4×4 k-mesh) and 14 min (72 atoms, 48 k-points) on 16 vCPUs.", "Together these used 4.5 vCPU-hours.", "Its runs, timed or not, include those on its reference."]}}